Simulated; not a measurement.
{"series": "recombinative desorption, as the reaction changes (crystal: Si; face: (001)-2×1; cover of the other sites: H; site: the two atoms of one dimer)", "what_changes": "the reaction", "about": "These values are gathered from the members' own records, and the series may have further members that aren't given here. A pair of members is compared in the methods that have both. The methods disagree on it if two put it in opposite orders, each by more than any stated margin, and it's otherwise too close to tell if one is within that margin. Signs are counted likewise. A percentage is null where the mean size is within the margin. Agreement between methods doesn't show that they're right.", "quantities": [{"quantity": "the barrier from the lowest earlier minimum on the surface to the saddle, in eV", "methods_and_checks": [{"for": ["F* + H* → HF(g), at the two atoms of one dimer (Si–F and Si–H)"], "about": "Plane-wave PAW DFT on slabs in VASP 6.6.1, with no zero-point terms. A learned potential proposed the structures, r²SCAN+rVV10 converged them, and any other method is a single point on those. This sort of step missed our check against measurements. Against 6 measured barriers to the desorption of H₂ from Si, Ge and diamond, and of HCl and HBr from Ge, with zero-point terms added and the lowest of our mechanisms for each, r²SCAN+rVV10 was off by 0.33 eV on average (15% of their mean size), and too high in 4. On the same structures the error was 0.34 eV (15%) in HSE06-D3(BJ), 0.43 eV (19%) in rev-vdW-DF2, 0.49 eV (21%) in RPBE. Of 8 differences over 0.3 eV between those cases, r²SCAN+rVV10 had the right sign in 8, and was off by 0.63 eV (39%) on average. Most of the references rest on desorption peaks with an assumed prefactor, and are uncertain by about 15%. The largest misses, on diamond, are each for one mechanism. These checks, and any counts of repeated searches, are from calculations in our DFT code, another code. On our DFT code's structures for 81 cases, VASP's barriers and energies differed from that code's by a mean 0.016 eV in r²SCAN+rVV10 (1.4% of their mean size), by 0.009 eV or less in HSE06-D3(BJ) and RPBE (under 1%), and by 0.031 eV in rev-vdW-DF2 (3%). In the 38 quickest of 64 cases that were repeated whole, r²SCAN+rVV10's values differed by a median 0.013 eV (1%). But three of those searches ended with another path or site, and had values up to fourfold, or 1.5 eV, apart. RPBE has no dispersion term, so can put a state that dispersion binds, as it does a large adsorbed molecule, far too high. The methods' agreement is therefore also counted without it. A value “on a cluster” is a hybrid's on the slab, corrected to the named method on a cluster that is cut from it, and so isn't independent of that hybrid's."}, {"for": ["I* + H* → HI(g), at the two atoms of one dimer (Si–I and Si–H)"], "about": "Plane-wave PAW DFT on slabs in VASP 6.6.1, with no zero-point terms. A learned potential proposed the structures, r²SCAN+rVV10 converged them, and any other method is a single point on those. This sort of step missed our check against measurements. Against 6 measured barriers to the desorption of H₂ from Si, Ge and diamond, and of HCl and HBr from Ge, with zero-point terms added and the lowest of our mechanisms for each, r²SCAN+rVV10 was off by 0.33 eV on average (15% of their mean size), and too high in 4. On the same structures the error was 0.34 eV (15%) in HSE06-D3(BJ), 0.43 eV (19%) in rev-vdW-DF2, 0.49 eV (21%) in RPBE. Of 8 differences over 0.3 eV between those cases, r²SCAN+rVV10 had the right sign in 8, and was off by 0.63 eV (39%) on average. Most of the references rest on desorption peaks with an assumed prefactor, and are uncertain by about 15%. The largest misses, on diamond, are each for one mechanism. These checks, and any counts of repeated searches, are from calculations in our DFT code, another code. On our DFT code's structures for 81 cases, VASP's barriers and energies differed from that code's by a mean 0.016 eV in r²SCAN+rVV10 (1.4% of their mean size), by 0.009 eV or less in HSE06-D3(BJ) and RPBE (under 1%), and by 0.031 eV in rev-vdW-DF2 (3%). In the 38 quickest of 64 cases that were repeated whole, r²SCAN+rVV10's values differed by a median 0.013 eV (1%). But three of those searches ended with another path or site, and had values up to fourfold, or 1.5 eV, apart. RPBE has no dispersion term, so can put a state that dispersion binds, as it does a large adsorbed molecule, far too high. The methods' agreement is therefore also counted without it."}], "members": [{"member": "F* + H* → HF(g), at the two atoms of one dimer (Si–F and Si–H)", "note": "Its own record lists a doubt. Its saddle is very loose, or another motion's.", "r²SCAN+rVV10": 2.95, "CCSD(T) on a cluster": 2.96, "HSE06-D3(BJ)": 2.77, "rev-vdW-DF2": 2.67, "RPBE": 2.59, "ωB97M-V on a cluster": 2.98}, {"member": "I* + H* → HI(g), at the two atoms of one dimer (Si–I and Si–H)", "note": "Its own record lists a doubt.", "r²SCAN+rVV10": 2.97, "HSE06-D3(BJ)": 2.97, "rev-vdW-DF2": 2.73, "RPBE": 2.68}], "agreement": {"margin": 0.03, "all methods but CCSD(T) on a cluster and RPBE and ωB97M-V on a cluster": {"on_each_member's_sign": {"agree": 2, "disagree": 0}, "on_each_pair's_order": {"agree": 0, "disagree": 0, "too_close_to_tell": 1}}, "all methods": {"on_each_member's_sign": {"agree": 2, "disagree": 0}, "on_each_pair's_order": {"agree": 0, "disagree": 0, "too_close_to_tell": 1}}, "HSE06-D3(BJ) against r²SCAN+rVV10": {"on_each_member's_sign": {"agree": 2, "disagree": 0}, "on_each_pair's_order": {"agree": 0, "disagree": 0, "too_close_to_tell": 1}, "mean_difference": -0.09, "mean_absolute_difference_as_percent_of_the_mean_size": 3.0, "mean_absolute_difference_in_changes_between_members_as_percent_of_their_mean_size": null}, "rev-vdW-DF2 against r²SCAN+rVV10": {"on_each_member's_sign": {"agree": 2, "disagree": 0}, "on_each_pair's_order": {"agree": 0, "disagree": 0, "too_close_to_tell": 1}, "mean_difference": -0.26, "mean_absolute_difference_as_percent_of_the_mean_size": 8.8, "mean_absolute_difference_in_changes_between_members_as_percent_of_their_mean_size": null}, "RPBE against r²SCAN+rVV10": {"on_each_member's_sign": {"agree": 2, "disagree": 0}, "on_each_pair's_order": {"agree": 0, "disagree": 0, "too_close_to_tell": 1}, "mean_difference": -0.325, "mean_absolute_difference_as_percent_of_the_mean_size": 11.0, "mean_absolute_difference_in_changes_between_members_as_percent_of_their_mean_size": null}}}, {"quantity": "the largest rise on the whole way from the reactants to the products, any desorption included, in eV", "methods_and_checks": [{"for": ["F* + H* → HF(g), at the two atoms of one dimer (Si–F and Si–H)"], "about": "Plane-wave PAW DFT on slabs in VASP 6.6.1, with no zero-point terms. A learned potential proposed the structures, r²SCAN+rVV10 converged them, and any other method is a single point on those. This sort of step missed our check against measurements. Against 6 measured barriers to the desorption of H₂ from Si, Ge and diamond, and of HCl and HBr from Ge, with zero-point terms added and the lowest of our mechanisms for each, r²SCAN+rVV10 was off by 0.33 eV on average (15% of their mean size), and too high in 4. On the same structures the error was 0.34 eV (15%) in HSE06-D3(BJ), 0.43 eV (19%) in rev-vdW-DF2, 0.49 eV (21%) in RPBE. Of 8 differences over 0.3 eV between those cases, r²SCAN+rVV10 had the right sign in 8, and was off by 0.63 eV (39%) on average. Most of the references rest on desorption peaks with an assumed prefactor, and are uncertain by about 15%. The largest misses, on diamond, are each for one mechanism. These checks, and any counts of repeated searches, are from calculations in our DFT code, another code. On our DFT code's structures for 81 cases, VASP's barriers and energies differed from that code's by a mean 0.016 eV in r²SCAN+rVV10 (1.4% of their mean size), by 0.009 eV or less in HSE06-D3(BJ) and RPBE (under 1%), and by 0.031 eV in rev-vdW-DF2 (3%). In the 38 quickest of 64 cases that were repeated whole, r²SCAN+rVV10's values differed by a median 0.013 eV (1%). But three of those searches ended with another path or site, and had values up to fourfold, or 1.5 eV, apart. RPBE has no dispersion term, so can put a state that dispersion binds, as it does a large adsorbed molecule, far too high. The methods' agreement is therefore also counted without it. A value “on a cluster” is a hybrid's on the slab, corrected to the named method on a cluster that is cut from it, and so isn't independent of that hybrid's."}, {"for": ["I* + H* → HI(g), at the two atoms of one dimer (Si–I and Si–H)"], "about": "Plane-wave PAW DFT on slabs in VASP 6.6.1, with no zero-point terms. A learned potential proposed the structures, r²SCAN+rVV10 converged them, and any other method is a single point on those. This sort of step missed our check against measurements. Against 6 measured barriers to the desorption of H₂ from Si, Ge and diamond, and of HCl and HBr from Ge, with zero-point terms added and the lowest of our mechanisms for each, r²SCAN+rVV10 was off by 0.33 eV on average (15% of their mean size), and too high in 4. On the same structures the error was 0.34 eV (15%) in HSE06-D3(BJ), 0.43 eV (19%) in rev-vdW-DF2, 0.49 eV (21%) in RPBE. Of 8 differences over 0.3 eV between those cases, r²SCAN+rVV10 had the right sign in 8, and was off by 0.63 eV (39%) on average. Most of the references rest on desorption peaks with an assumed prefactor, and are uncertain by about 15%. The largest misses, on diamond, are each for one mechanism. These checks, and any counts of repeated searches, are from calculations in our DFT code, another code. On our DFT code's structures for 81 cases, VASP's barriers and energies differed from that code's by a mean 0.016 eV in r²SCAN+rVV10 (1.4% of their mean size), by 0.009 eV or less in HSE06-D3(BJ) and RPBE (under 1%), and by 0.031 eV in rev-vdW-DF2 (3%). In the 38 quickest of 64 cases that were repeated whole, r²SCAN+rVV10's values differed by a median 0.013 eV (1%). But three of those searches ended with another path or site, and had values up to fourfold, or 1.5 eV, apart. RPBE has no dispersion term, so can put a state that dispersion binds, as it does a large adsorbed molecule, far too high. The methods' agreement is therefore also counted without it."}], "members": [{"member": "F* + H* → HF(g), at the two atoms of one dimer (Si–F and Si–H)", "note": "Its own record lists a doubt.", "r²SCAN+rVV10": 3.26, "CCSD(T) on a cluster": 3.14, "HSE06-D3(BJ)": 3.06, "rev-vdW-DF2": 2.95, "RPBE": 2.72, "ωB97M-V on a cluster": 3.26}, {"member": "I* + H* → HI(g), at the two atoms of one dimer (Si–I and Si–H)", "note": "Its own record lists a doubt.", "r²SCAN+rVV10": 3.19, "HSE06-D3(BJ)": 3.26, "rev-vdW-DF2": 2.97, "RPBE": 2.68}], "agreement": {"margin": 0.03, "all methods but CCSD(T) on a cluster and RPBE and ωB97M-V on a cluster": {"on_each_member's_sign": {"agree": 2, "disagree": 0}, "on_each_pair's_order": {"agree": 0, "disagree": 1}}, "all methods": {"on_each_member's_sign": {"agree": 2, "disagree": 0}, "on_each_pair's_order": {"agree": 0, "disagree": 1}}, "HSE06-D3(BJ) against r²SCAN+rVV10": {"on_each_member's_sign": {"agree": 2, "disagree": 0}, "on_each_pair's_order": {"agree": 0, "disagree": 1}, "mean_difference": -0.065, "mean_absolute_difference_as_percent_of_the_mean_size": 4.2, "mean_absolute_difference_in_changes_between_members_as_percent_of_their_mean_size": 385.7}, "rev-vdW-DF2 against r²SCAN+rVV10": {"on_each_member's_sign": {"agree": 2, "disagree": 0}, "on_each_pair's_order": {"agree": 0, "disagree": 0, "too_close_to_tell": 1}, "mean_difference": -0.265, "mean_absolute_difference_as_percent_of_the_mean_size": 8.2, "mean_absolute_difference_in_changes_between_members_as_percent_of_their_mean_size": 128.6}, "RPBE against r²SCAN+rVV10": {"on_each_member's_sign": {"agree": 2, "disagree": 0}, "on_each_pair's_order": {"agree": 1, "disagree": 0}, "mean_difference": -0.525, "mean_absolute_difference_as_percent_of_the_mean_size": 16.3, "mean_absolute_difference_in_changes_between_members_as_percent_of_their_mean_size": 42.9}}}, {"quantity": "the reaction energy, in eV", "methods_and_checks": [{"for": ["F* + H* → HF(g), at the two atoms of one dimer (Si–F and Si–H)"], "about": "Plane-wave PAW DFT on slabs in VASP 6.6.1, with no zero-point terms. A learned potential proposed the structures, r²SCAN+rVV10 converged them, and any other method is a single point on those. This sort of step missed our check against measurements. Against 6 measured barriers to the desorption of H₂ from Si, Ge and diamond, and of HCl and HBr from Ge, with zero-point terms added and the lowest of our mechanisms for each, r²SCAN+rVV10 was off by 0.33 eV on average (15% of their mean size), and too high in 4. On the same structures the error was 0.34 eV (15%) in HSE06-D3(BJ), 0.43 eV (19%) in rev-vdW-DF2, 0.49 eV (21%) in RPBE. Of 8 differences over 0.3 eV between those cases, r²SCAN+rVV10 had the right sign in 8, and was off by 0.63 eV (39%) on average. Most of the references rest on desorption peaks with an assumed prefactor, and are uncertain by about 15%. The largest misses, on diamond, are each for one mechanism. These checks, and any counts of repeated searches, are from calculations in our DFT code, another code. On our DFT code's structures for 81 cases, VASP's barriers and energies differed from that code's by a mean 0.016 eV in r²SCAN+rVV10 (1.4% of their mean size), by 0.009 eV or less in HSE06-D3(BJ) and RPBE (under 1%), and by 0.031 eV in rev-vdW-DF2 (3%). In the 38 quickest of 64 cases that were repeated whole, r²SCAN+rVV10's values differed by a median 0.013 eV (1%). But three of those searches ended with another path or site, and had values up to fourfold, or 1.5 eV, apart. RPBE has no dispersion term, so can put a state that dispersion binds, as it does a large adsorbed molecule, far too high. The methods' agreement is therefore also counted without it. A value “on a cluster” is a hybrid's on the slab, corrected to the named method on a cluster that is cut from it, and so isn't independent of that hybrid's."}, {"for": ["I* + H* → HI(g), at the two atoms of one dimer (Si–I and Si–H)"], "about": "Plane-wave PAW DFT on slabs in VASP 6.6.1, with no zero-point terms. A learned potential proposed the structures, r²SCAN+rVV10 converged them, and any other method is a single point on those. This sort of step missed our check against measurements. Against 6 measured barriers to the desorption of H₂ from Si, Ge and diamond, and of HCl and HBr from Ge, with zero-point terms added and the lowest of our mechanisms for each, r²SCAN+rVV10 was off by 0.33 eV on average (15% of their mean size), and too high in 4. On the same structures the error was 0.34 eV (15%) in HSE06-D3(BJ), 0.43 eV (19%) in rev-vdW-DF2, 0.49 eV (21%) in RPBE. Of 8 differences over 0.3 eV between those cases, r²SCAN+rVV10 had the right sign in 8, and was off by 0.63 eV (39%) on average. Most of the references rest on desorption peaks with an assumed prefactor, and are uncertain by about 15%. The largest misses, on diamond, are each for one mechanism. These checks, and any counts of repeated searches, are from calculations in our DFT code, another code. On our DFT code's structures for 81 cases, VASP's barriers and energies differed from that code's by a mean 0.016 eV in r²SCAN+rVV10 (1.4% of their mean size), by 0.009 eV or less in HSE06-D3(BJ) and RPBE (under 1%), and by 0.031 eV in rev-vdW-DF2 (3%). In the 38 quickest of 64 cases that were repeated whole, r²SCAN+rVV10's values differed by a median 0.013 eV (1%). But three of those searches ended with another path or site, and had values up to fourfold, or 1.5 eV, apart. RPBE has no dispersion term, so can put a state that dispersion binds, as it does a large adsorbed molecule, far too high. The methods' agreement is therefore also counted without it."}], "members": [{"member": "F* + H* → HF(g), at the two atoms of one dimer (Si–F and Si–H)", "note": "Its own record lists a doubt.", "r²SCAN+rVV10": 3.26, "CCSD(T) on a cluster": 3.14, "HSE06-D3(BJ)": 3.06, "rev-vdW-DF2": 2.95, "RPBE": 2.72, "ωB97M-V on a cluster": 3.26}, {"member": "I* + H* → HI(g), at the two atoms of one dimer (Si–I and Si–H)", "note": "Its own record lists a doubt.", "r²SCAN+rVV10": 3.19, "HSE06-D3(BJ)": 3.26, "rev-vdW-DF2": 2.97, "RPBE": 2.54}], "agreement": {"margin": 0.03, "all methods but CCSD(T) on a cluster and RPBE and ωB97M-V on a cluster": {"on_each_member's_sign": {"agree": 2, "disagree": 0}, "on_each_pair's_order": {"agree": 0, "disagree": 1}}, "all methods": {"on_each_member's_sign": {"agree": 2, "disagree": 0}, "on_each_pair's_order": {"agree": 0, "disagree": 1}}, "HSE06-D3(BJ) against r²SCAN+rVV10": {"on_each_member's_sign": {"agree": 2, "disagree": 0}, "on_each_pair's_order": {"agree": 0, "disagree": 1}, "mean_difference": -0.065, "mean_absolute_difference_as_percent_of_the_mean_size": 4.2, "mean_absolute_difference_in_changes_between_members_as_percent_of_their_mean_size": 385.7}, "rev-vdW-DF2 against r²SCAN+rVV10": {"on_each_member's_sign": {"agree": 2, "disagree": 0}, "on_each_pair's_order": {"agree": 0, "disagree": 0, "too_close_to_tell": 1}, "mean_difference": -0.265, "mean_absolute_difference_as_percent_of_the_mean_size": 8.2, "mean_absolute_difference_in_changes_between_members_as_percent_of_their_mean_size": 128.6}, "RPBE against r²SCAN+rVV10": {"on_each_member's_sign": {"agree": 2, "disagree": 0}, "on_each_pair's_order": {"agree": 1, "disagree": 0}, "mean_difference": -0.595, "mean_absolute_difference_as_percent_of_the_mean_size": 18.4, "mean_absolute_difference_in_changes_between_members_as_percent_of_their_mean_size": 157.1}}}]}